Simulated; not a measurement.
{"material": "amorphous Si₆₈H₃₂ at 1.885 g/cm³", "family": "covalent amorphous films", "design": {"base": "Si", "second": "H", "second_percent": 32, "third": null, "third_percent": 0, "fourth": null, "fourth_percent": 0, "packing": 87}, "nominal_atomic_percent": {"H": 32.0, "Si": 68.0}, "method": "One cell of this glass, which learned potentials quenched from the melt and DFT then relaxed. One cell's values scatter about the glass's. Springs hindered gas molecules from forming while it was hot, and where there is Si they also hinder any O from bonding to C or H. The density is an input. So fast a quench leaves far more dangling bonds than a real film has, and the composition may really crystallise or unmix. VASP then calculated the cells in r²SCAN+rVV10 at one k-point, without spin. A cell counts as relaxed if no force is over 0.15 eV/Å. A learned potential proposes how the ions follow a strain or a field, and directions in which it slides are pinned. That can leave one cell's modulus a fifth too high. The moduli are Voigt's averages, an upper bound. Neighbours are counted within 0.4 Å of the sum of their covalent radii but not across four-membered rings, and their means are over the atoms other than hydrogen. The mean bond length averages each kind of bond's median, and leaves out bonds to hydrogen. The formation energy is from the elements' crystals and molecules, whose runs had their own cutoff and k-meshes, with no correction. The electrons' responses are plain r²SCAN's. The spectrum is of independent electrons on a finer mesh, with the empty bands raised by HSE06's shift. The index is at 633 nm, from ε∞ in a finite field, with that spectrum's dispersion. A defect's absorption can pull a cell's index below √ε∞.", "check_against_measurements": {"summary": "Against measurements on deposited films, at their measured densities, this method's mean error, and its root-mean-square error in a change, were: Young's modulus 15% high and 31% (9 cases, and 4 with no value); index 31% high and 76% (10 cases, and 7 with no value); dielectric constant κ 4% low and 23% (13 cases, and 1 with no value). Over amorphous materials of all sorts, they were 1% high and 2% for 50 bond lengths, and 1% high and 13% for 53 coordination numbers. The index did no better than predicting no change. No formation energy or thermal conductivity was compared.", "properties": {"Young's modulus": {"bar": "missed, with an error in a change of 31%, against a bar of 22% and 143% for predicting no change", "least_change_taken_as_resolved": "37%"}, "dielectric constant κ": {"bar": "missed, with an error in a change of 23%, against a bar of 15% and 40% for predicting no change", "least_change_taken_as_resolved": "27%"}, "mean bond length": {"bar": "missed, with an error in a change of 2.7% among films, against a bar of 2% and 22% for predicting no change", "least_change_taken_as_resolved": "4%"}, "mean coordination number": {"bar": "missed, with an error in a change of 13% (15% among films), against a bar of 10% and 69% for predicting no change", "least_change_taken_as_resolved": "17%"}}, "failed": {"refractive index": "an error in a change of 76%, against a bar of 3.5% and 18% for predicting no change"}}, "caution": "Some of these results are doubtful; see the notes after them.", "atoms_in_the_cell": {"H": 42, "Si": 89}, "density_g_per_cm3": 1.885, "youngs_modulus_gpa": 56.684, "mean_coordination": 4.0, "mean_bond_length_angstrom": 2.349, "formation_energy_ev_per_atom": 0.195, "pressure_gpa": 0.051, "bulk_modulus_gpa": 36.712, "shear_modulus_gpa": 22.808, "hse06_gap_between_levels_at_gamma_ev": 0.13, "failures": ["It gave no response to a field. Its gap in r²SCAN is under 0.25 eV, which is too narrow for a finite field."], "structure_from_the_learned_potential": {"cubic_cell_side_angstrom": 13.083, "positions_angstrom": {"H": [[3.214, 3.522, 11.442], [10.086, 11.78, 1.687], [5.259, 2.679, 4.361], [1.946, 11.881, 3.23], [2.185, 8.173, 8.067], [4.897, 1.459, 8.339], [0.926, 0.022, 2.026], [11.648, 12.428, 3.793], [5.322, 10.224, 7.825], [6.893, 2.636, 7.708], [9.939, 2.398, 5.728], [13.028, 0.842, 8.557], [4.962, 10.964, 4.19], [7.306, 11.729, 5.859], [4.384, 12.593, 2.33], [1.819, 13.024, 5.91], [6.052, 0.169, 3.909], [11.828, 3.971, 6.158], [10.683, 0.397, 8.078], [2.839, 12.712, 9.607], [3.848, 1.129, 0.125], [9.796, 12.943, 5.949], [1.846, 2.604, 5.623], [5.62, 6.163, 6.829], [7.809, 11.523, 8.733], [1.873, 1.884, 7.685], [10.853, 1.129, 2.986], [8.253, 1.01, 3.175], [5.298, 11.966, 10.049], [7.845, 0.552, 8.782], [5.974, 1.149, 1.696], [5.252, 3.623, 6.351], [11.89, 0.044, 9.966], [10.168, 3.047, 7.794], [0.71, 11.399, 11.55], [1.828, 10.176, 9.798], [12.998, 1.823, 3.787], [2.996, 4.293, 6.869], [2.049, 11.786, 7.984], [5.561, 6.392, 4.479], [10.259, 6.691, 7.284], [2.454, 2.13, 2.437]], "Si": [[3.543, 11.115, 12.476], [1.304, 8.426, 6.896], [6.411, 2.344, 10.862], [5.616, 11.158, 11.267], [12.887, 7.15, 10.742], [1.569, 11.719, 6.586], [2.332, 9.639, 11.096], [7.649, 11.778, 12.345], [6.585, 3.481, 12.854], [9.582, 10.084, 4.244], [9.354, 6.996, 10.19], [10.427, 12.346, 7.157], [8.912, 9.83, 11.937], [7.604, 10.338, 5.402], [12.884, 4.716, 6.895], [7.084, 11.307, 1.46], [2.14, 5.03, 3.791], [5.737, 9.682, 4.145], [5.81, 12.983, 2.476], [9.389, 3.505, 4.896], [9.528, 3.276, 9.116], [5.954, 8.919, 8.197], [11.02, 5.934, 11.448], [8.249, 6.697, 2.787], [8.234, 5.186, 9.26], [3.384, 6.922, 3.129], [8.055, 8.991, 7.225], [9.304, 0.385, 11.68], [1.884, 4.062, 5.91], [8.297, 1.45, 9.876], [12.989, 5.609, 3.322], [3.475, 6.318, 8.997], [2.041, 10.393, 3.184], [11.174, 12.311, 10.981], [0.104, 6.223, 1.13], [6.631, 4.831, 10.902], [12.184, 7.622, 4.054], [4.987, 6.208, 1.39], [6.27, 3.957, 7.393], [11.302, 8.384, 9.516], [0.732, 8.527, 12.401], [7.653, 7.895, 11.685], [12.505, 2.312, 0.65], [2.175, 7.61, 1.019], [8.199, 2.499, 3.062], [10.432, 2.316, 12.577], [0.747, 0.409, 0.603], [4.468, 2.143, 9.601], [6.087, 3.431, 3.372], [2.783, 0.287, 12.584], [3.44, 9.709, 1.354], [5.885, 8.903, 10.535], [13.054, 3.911, 9.152], [8.726, 3.322, 0.856], [10.307, 10.335, 10.189], [4.649, 7.25, 7.15], [12.384, 9.819, 0.62], [9.7, 5.208, 1.799], [9.116, 7.045, 6.405], [4.924, 3.895, 1.426], [6.746, 5.529, 4.169], [12.168, 8.963, 7.457], [12.727, 7.029, 6.244], [11.705, 11.033, 4.305], [2.336, 4.689, 11.769], [2.61, 3.548, 1.991], [9.228, 10.605, 2.059], [11.147, 3.711, 10.707], [5.774, 9.411, 1.814], [12.945, 9.618, 2.915], [11.068, 4.276, 3.458], [10.237, 9.029, 0.585], [7.959, 5.031, 6.083], [3.846, 7.845, 10.774], [1.003, 1.83, 8.891], [3.573, 6.472, 12.64], [11.881, 2.197, 2.877], [2.423, 9.844, 5.44], [4.105, 8.252, 5.061], [10.931, 6.698, 0.544], [6.907, 7.505, 0.992], [12.762, 11.796, 12.562], [9.055, 10.815, 8.308], [12.337, 11.112, 6.529], [2.626, 0.915, 10.331], [4.934, 4.449, 9.316], [9.82, 7.772, 4.255], [1.382, 5.615, 9.855], [0.913, 4.128, 0.408]]}}, "structure_relaxed_by_dft": {"cubic_cell_side_angstrom": 13.083, "positions_angstrom": {"H": [[3.262, 3.487, 11.448], [10.128, 11.774, 1.67], [5.285, 2.689, 4.378], [1.921, 11.874, 3.243], [2.237, 8.173, 8.043], [4.876, 1.422, 8.313], [0.947, 0.07, 2.06], [11.664, 12.417, 3.806], [5.331, 10.254, 7.825], [6.919, 2.602, 7.627], [9.86, 2.374, 5.71], [13.057, 0.824, 8.443], [4.988, 10.98, 4.153], [7.311, 11.707, 5.891], [4.363, 12.537, 2.275], [1.846, 13.038, 5.931], [6.0, 0.175, 3.905], [11.765, 4.001, 6.146], [10.674, 0.384, 8.115], [2.847, 12.683, 9.606], [3.86, 1.149, 0.084], [9.824, 12.933, 5.942], [1.763, 2.608, 5.62], [5.696, 6.199, 6.839], [7.85, 11.477, 8.792], [1.928, 1.927, 7.7], [10.856, 1.097, 2.907], [8.244, 1.012, 3.155], [5.303, 11.987, 10.065], [7.844, 0.558, 8.747], [5.924, 1.165, 1.682], [5.204, 3.645, 6.35], [11.971, 0.064, 10.025], [10.089, 3.148, 7.761], [0.745, 11.427, 11.617], [1.829, 10.22, 9.796], [12.993, 1.832, 3.784], [2.931, 4.286, 6.907], [2.105, 11.805, 8.016], [5.549, 6.407, 4.485], [10.25, 6.649, 7.324], [2.417, 2.125, 2.431]], "Si": [[3.547, 11.126, 12.481], [1.308, 8.418, 6.904], [6.387, 2.312, 10.861], [5.631, 11.163, 11.276], [12.925, 7.11, 10.786], [1.613, 11.734, 6.618], [2.346, 9.64, 11.072], [7.674, 11.808, 12.347], [6.54, 3.438, 12.858], [9.592, 10.07, 4.254], [9.377, 7.019, 10.23], [10.444, 12.339, 7.164], [8.928, 9.865, 11.927], [7.613, 10.324, 5.412], [12.83, 4.723, 6.906], [7.111, 11.34, 1.47], [2.124, 5.031, 3.803], [5.756, 9.687, 4.131], [5.775, 12.988, 2.465], [9.366, 3.512, 4.878], [9.478, 3.329, 9.107], [5.95, 8.941, 8.209], [11.026, 5.926, 11.481], [8.235, 6.708, 2.78], [8.18, 5.235, 9.359], [3.38, 6.929, 3.125], [8.056, 8.969, 7.242], [9.316, 0.384, 11.634], [1.83, 4.066, 5.924], [8.289, 1.464, 9.842], [12.971, 5.582, 3.312], [3.491, 6.287, 8.959], [2.031, 10.385, 3.205], [11.212, 12.306, 10.993], [0.098, 6.225, 1.132], [6.537, 4.833, 10.959], [12.172, 7.585, 4.047], [4.988, 6.209, 1.36], [6.277, 3.928, 7.358], [11.366, 8.361, 9.546], [0.744, 8.543, 12.398], [7.678, 7.931, 11.694], [12.504, 2.328, 0.623], [2.178, 7.611, 1.021], [8.194, 2.504, 3.029], [10.418, 2.308, 12.558], [0.755, 0.428, 0.631], [4.458, 2.116, 9.572], [6.076, 3.441, 3.36], [2.779, 0.3, 12.576], [3.441, 9.719, 1.361], [5.885, 8.901, 10.552], [13.045, 3.888, 9.166], [8.704, 3.324, 0.822], [10.368, 10.32, 10.201], [4.684, 7.259, 7.141], [12.38, 9.8, 0.651], [9.667, 5.202, 1.783], [9.112, 7.014, 6.437], [4.889, 3.892, 1.425], [6.721, 5.542, 4.146], [12.19, 8.979, 7.486], [12.708, 7.049, 6.257], [11.712, 11.029, 4.34], [2.38, 4.655, 11.764], [2.58, 3.548, 1.996], [9.254, 10.609, 2.065], [11.131, 3.708, 10.697], [5.798, 9.429, 1.795], [12.936, 9.59, 2.944], [11.04, 4.255, 3.436], [10.225, 9.039, 0.577], [7.924, 5.033, 6.051], [3.843, 7.832, 10.748], [1.009, 1.81, 8.866], [3.571, 6.474, 12.625], [11.878, 2.182, 2.853], [2.431, 9.852, 5.46], [4.125, 8.275, 5.066], [10.919, 6.719, 0.572], [6.92, 7.513, 0.964], [12.766, 11.792, 12.619], [9.093, 10.785, 8.318], [12.379, 11.12, 6.559], [2.612, 0.895, 10.317], [4.939, 4.411, 9.288], [9.809, 7.744, 4.266], [1.406, 5.586, 9.853], [0.908, 4.148, 0.38]]}}, "notes_on_the_results": {"known_limit": "A later test found that the cells of amorphous Si₆₈H₃₂ at 1.885 g/cm³ (a packing of 87) have partly unmixed. On average, Si is 88% of the atoms in a cell's richer half and 51% in the other, where a random mix would give about 75% and 61%. The means over the cells may therefore depend on their size, and needn't be a uniform film's. "}, "run_times": ["melt and quenches on learned NEPs in LAMMPS, and an anneal on PET-MAD-S 1.6, 6 runs (131 to 132 atoms): 3,021 to 3,714 s each on 4 vCPUs (Intel Xeon).", "r²SCAN+rVV10 relaxation in VASP, 6 runs (131 to 132 atoms): 345 to 877 s each on 16 vCPUs (AMD EPYC, Intel Xeon).", "r²SCAN response to a field in VASP, with no result, 3 runs: 47 to 68 s each on 16 vCPUs (AMD EPYC, Intel Xeon).", "r²SCAN+rVV10 elastic constants in VASP, 5 runs (131 atoms): 547 to 1,745 s each on 16 vCPUs (AMD EPYC, Intel Xeon).", "HSE06 levels in VASP, 4 runs (131 atoms): 91 to 720 s each on 16 vCPUs (AMD EPYC).", "r²SCAN optical spectrum in VASP, 4 runs (131 atoms): 366 to 469 s each on 16 vCPUs (AMD EPYC, Intel Xeon).", "r²SCAN response to a field in VASP (131 atoms): 1,344 s on 16 vCPUs (AMD EPYC).", "r²SCAN response to a field in VASP (again, by damped steps, as the Born charges had missed their sum rule) (131 atoms): 1,950 s on 16 vCPUs (Intel Xeon).", "r²SCAN+rVV10 force constants in VASP (131 atoms): 376 s on 16 vCPUs (Intel Xeon).", "r²SCAN+rVV10 elastic constants in VASP, with no result: 596 s on 16 vCPUs (Intel Xeon)."]}